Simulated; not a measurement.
{"series": "Ions by the loss of NH2 from Al(NH2)2X, in the gas", "what_changes": "the ligand X", "about": "These values are gathered from the members' own records, and the series may have further members that aren't given here. A pair of members is compared in the methods that have both. The methods disagree on it if two put it in opposite orders, each by more than any stated margin, and it's otherwise too close to tell if one is within that margin. Signs are counted likewise. A percentage is null where the mean size is within the margin. Agreement between methods doesn't show that they're right.", "quantities": [{"quantity": "the threshold at 0 K of dissociative attachment, with the electron on what is lost, in eV", "methods_and_checks": ["A threshold is the least energy that an electron has to bring for the parts at rest, with no barrier or resonance calculated, and a negative one means that the step gives out energy. Single points in PySCF, in a triple-zeta basis with diffuse functions (quadruple zeta for CCSD(T)), on ωB97X-D3(BJ) structures, with a shared spin–orbit shift and, unless the value is vertical, zero-point energy. A member may never have been made. Each ion has the lowest form that any start reached. Other isomers weren't searched for, and may lie lower. Thresholds of attachment aren't checked against measurements."], "members": [{"member": "e⁻ + AlH(NH2)2 → AlH(NH2) + NH2⁻ (X = H)", "ωB97M-V": 4.02, "PBE0-D3(BJ)": 3.85, "r²SCAN-D4": 3.8, "B2GP-PLYP-D3(BJ)": 3.92, "CCSD(T)": 3.89}, {"member": "e⁻ + AlMe(NH2)2 → AlMe(NH2) + NH2⁻ (X = Me)", "ωB97M-V": 4.04, "PBE0-D3(BJ)": 3.86, "r²SCAN-D4": 3.82, "B2GP-PLYP-D3(BJ)": 3.93, "CCSD(T)": 3.91}, {"member": "e⁻ + AlF(NH2)2 → AlF(NH2) + NH2⁻ (X = F)", "ωB97M-V": 4.02, "PBE0-D3(BJ)": 3.85, "r²SCAN-D4": 3.8, "B2GP-PLYP-D3(BJ)": 3.91, "CCSD(T)": 3.89}, {"member": "e⁻ + AlCl(NH2)2 → AlCl(NH2) + NH2⁻ (X = Cl)", "ωB97M-V": 3.99, "PBE0-D3(BJ)": 3.83, "r²SCAN-D4": 3.78, "B2GP-PLYP-D3(BJ)": 3.89, "CCSD(T)": 3.88}, {"member": "e⁻ + Al(NH2)3 → Al(NH2)2 + NH2⁻ (X = NH2, amido)", "ωB97M-V": 4.03, "PBE0-D3(BJ)": 3.84, "r²SCAN-D4": 3.79, "B2GP-PLYP-D3(BJ)": 3.9, "CCSD(T)": 3.88}], "agreement": {"margin": 0.05, "all methods": {"on_each_member's_sign": {"agree": 5, "disagree": 0}, "on_each_pair's_order": {"agree": 0, "disagree": 0, "too_close_to_tell": 10}}, "PBE0-D3(BJ) against ωB97M-V": {"on_each_member's_sign": {"agree": 5, "disagree": 0}, "on_each_pair's_order": {"agree": 0, "disagree": 0, "too_close_to_tell": 10}, "mean_difference": -0.174, "mean_absolute_difference_as_percent_of_the_mean_size": 4.3, "mean_absolute_difference_in_changes_between_members_as_percent_of_their_mean_size": null}, "r²SCAN-D4 against ωB97M-V": {"on_each_member's_sign": {"agree": 5, "disagree": 0}, "on_each_pair's_order": {"agree": 0, "disagree": 0, "too_close_to_tell": 10}, "mean_difference": -0.222, "mean_absolute_difference_as_percent_of_the_mean_size": 5.5, "mean_absolute_difference_in_changes_between_members_as_percent_of_their_mean_size": null}, "B2GP-PLYP-D3(BJ) against ωB97M-V": {"on_each_member's_sign": {"agree": 5, "disagree": 0}, "on_each_pair's_order": {"agree": 0, "disagree": 0, "too_close_to_tell": 10}, "mean_difference": -0.11, "mean_absolute_difference_as_percent_of_the_mean_size": 2.7, "mean_absolute_difference_in_changes_between_members_as_percent_of_their_mean_size": null}, "CCSD(T) against ωB97M-V": {"on_each_member's_sign": {"agree": 5, "disagree": 0}, "on_each_pair's_order": {"agree": 0, "disagree": 0, "too_close_to_tell": 10}, "mean_difference": -0.13, "mean_absolute_difference_as_percent_of_the_mean_size": 3.2, "mean_absolute_difference_in_changes_between_members_as_percent_of_their_mean_size": null}}}, {"quantity": "the threshold at 0 K of dissociative ionisation, in eV", "methods_and_checks": ["A threshold is the least energy that an electron has to bring for the parts at rest, with no barrier or resonance calculated, and a negative one means that the step gives out energy. Single points in PySCF, in a triple-zeta basis with diffuse functions (quadruple zeta for CCSD(T)), on ωB97X-D3(BJ) structures, with a shared spin–orbit shift and, unless the value is vertical, zero-point energy. A member may never have been made. Each ion has the lowest form that any start reached. Other isomers weren't searched for, and may lie lower. The check that follows covers only the members that are marked as within it. On 16 measured thresholds of dissociative ionisation (of halomethanes, three hydrides and three carbonyls), ωB97M-V is off by a mean of 0.25 eV (2.1%), which passes the limit of 3% that was set beforehand, as do its trends."], "members": [{"member": "e⁻ + AlH(NH2)2 → AlH(NH2)⁺ + NH2 + 2 e⁻ (X = H)", "ωB97M-V": 11.39, "PBE0-D3(BJ)": 11.34, "r²SCAN-D4": 11.35, "B2GP-PLYP-D3(BJ)": 11.39, "CCSD(T)": 11.47}, {"member": "e⁻ + AlMe(NH2)2 → AlMe(NH2)⁺ + NH2 + 2 e⁻ (X = Me)", "ωB97M-V": 10.94, "PBE0-D3(BJ)": 10.86, "r²SCAN-D4": 10.88, "B2GP-PLYP-D3(BJ)": 10.93, "CCSD(T)": 11.05}, {"member": "e⁻ + AlF(NH2)2 → AlF(NH2)⁺ + NH2 + 2 e⁻ (X = F)", "ωB97M-V": 12.15, "PBE0-D3(BJ)": 12.09, "r²SCAN-D4": 12.07, "B2GP-PLYP-D3(BJ)": 12.14, "CCSD(T)": 12.2}, {"member": "e⁻ + AlCl(NH2)2 → AlCl(NH2)⁺ + NH2 + 2 e⁻ (X = Cl)", "ωB97M-V": 11.82, "PBE0-D3(BJ)": 11.75, "r²SCAN-D4": 11.74, "B2GP-PLYP-D3(BJ)": 11.81, "CCSD(T)": 11.89}, {"member": "e⁻ + Al(NH2)3 → Al(NH2)2⁺ + NH2 + 2 e⁻ (X = NH2, amido)", "ωB97M-V": 11.17, "PBE0-D3(BJ)": 11.09, "r²SCAN-D4": 11.09, "B2GP-PLYP-D3(BJ)": 11.16, "CCSD(T)": 11.25}], "agreement": {"margin": 0.05, "all methods": {"on_each_member's_sign": {"agree": 5, "disagree": 0}, "on_each_pair's_order": {"agree": 10, "disagree": 0}}, "PBE0-D3(BJ) against ωB97M-V": {"on_each_member's_sign": {"agree": 5, "disagree": 0}, "on_each_pair's_order": {"agree": 10, "disagree": 0}, "mean_difference": -0.068, "mean_absolute_difference_as_percent_of_the_mean_size": 0.6, "mean_absolute_difference_in_changes_between_members_as_percent_of_their_mean_size": 2.6}, "r²SCAN-D4 against ωB97M-V": {"on_each_member's_sign": {"agree": 5, "disagree": 0}, "on_each_pair's_order": {"agree": 10, "disagree": 0}, "mean_difference": -0.068, "mean_absolute_difference_as_percent_of_the_mean_size": 0.6, "mean_absolute_difference_in_changes_between_members_as_percent_of_their_mean_size": 3.3}, "B2GP-PLYP-D3(BJ) against ωB97M-V": {"on_each_member's_sign": {"agree": 5, "disagree": 0}, "on_each_pair's_order": {"agree": 10, "disagree": 0}, "mean_difference": -0.008, "mean_absolute_difference_as_percent_of_the_mean_size": 0.1, "mean_absolute_difference_in_changes_between_members_as_percent_of_their_mean_size": 0.7}, "CCSD(T) against ωB97M-V": {"on_each_member's_sign": {"agree": 5, "disagree": 0}, "on_each_pair's_order": {"agree": 10, "disagree": 0}, "mean_difference": 0.078, "mean_absolute_difference_as_percent_of_the_mean_size": 0.7, "mean_absolute_difference_in_changes_between_members_as_percent_of_their_mean_size": 4.2}}}, {"quantity": "the threshold at 0 K of dissociative attachment, with the electron on what remains, in eV", "methods_and_checks": ["A threshold is the least energy that an electron has to bring for the parts at rest, with no barrier or resonance calculated, and a negative one means that the step gives out energy. Single points in PySCF, in a triple-zeta basis with diffuse functions (quadruple zeta for CCSD(T)), on ωB97X-D3(BJ) structures, with a shared spin–orbit shift and, unless the value is vertical, zero-point energy. A member may never have been made. Each ion has the lowest form that any start reached. Other isomers weren't searched for, and may lie lower. Thresholds of attachment aren't checked against measurements."], "members": [{"member": "e⁻ + AlH(NH2)2 → AlH(NH2)⁻ + NH2 (X = H)", "ωB97M-V": 3.67, "PBE0-D3(BJ)": 3.52, "r²SCAN-D4": 3.54, "B2GP-PLYP-D3(BJ)": 3.72, "CCSD(T)": 3.61}, {"member": "e⁻ + AlMe(NH2)2 → AlMe(NH2)⁻ + NH2 (X = Me)", "ωB97M-V": 3.72, "PBE0-D3(BJ)": 3.57, "r²SCAN-D4": 3.58, "B2GP-PLYP-D3(BJ)": 3.73, "CCSD(T)": 3.62}, {"member": "e⁻ + AlF(NH2)2 → AlF(NH2)⁻ + NH2 (X = F)", "ωB97M-V": 3.15, "PBE0-D3(BJ)": 3.04, "r²SCAN-D4": 3.07, "B2GP-PLYP-D3(BJ)": 3.2, "CCSD(T)": 3.13}, {"member": "e⁻ + AlCl(NH2)2 → AlCl(NH2)⁻ + NH2 (X = Cl)", "ωB97M-V": 2.87, "PBE0-D3(BJ)": 2.77, "r²SCAN-D4": 2.82, "B2GP-PLYP-D3(BJ)": 2.92, "CCSD(T)": 2.86}, {"member": "e⁻ + Al(NH2)3 → Al(NH2)2⁻ + NH2 (X = NH2, amido)", "ωB97M-V": 3.58, "PBE0-D3(BJ)": 3.44, "r²SCAN-D4": 3.45, "B2GP-PLYP-D3(BJ)": 3.6, "CCSD(T)": 3.51}], "agreement": {"margin": 0.05, "all methods": {"on_each_member's_sign": {"agree": 5, "disagree": 0}, "on_each_pair's_order": {"agree": 9, "disagree": 0, "too_close_to_tell": 1}}, "PBE0-D3(BJ) against ωB97M-V": {"on_each_member's_sign": {"agree": 5, "disagree": 0}, "on_each_pair's_order": {"agree": 9, "disagree": 0, "too_close_to_tell": 1}, "mean_difference": -0.13, "mean_absolute_difference_as_percent_of_the_mean_size": 3.8, "mean_absolute_difference_in_changes_between_members_as_percent_of_their_mean_size": 6.3}, "r²SCAN-D4 against ωB97M-V": {"on_each_member's_sign": {"agree": 5, "disagree": 0}, "on_each_pair's_order": {"agree": 9, "disagree": 0, "too_close_to_tell": 1}, "mean_difference": -0.106, "mean_absolute_difference_as_percent_of_the_mean_size": 3.1, "mean_absolute_difference_in_changes_between_members_as_percent_of_their_mean_size": 10.4}, "B2GP-PLYP-D3(BJ) against ωB97M-V": {"on_each_member's_sign": {"agree": 5, "disagree": 0}, "on_each_pair's_order": {"agree": 9, "disagree": 0, "too_close_to_tell": 1}, "mean_difference": 0.036, "mean_absolute_difference_as_percent_of_the_mean_size": 1.1, "mean_absolute_difference_in_changes_between_members_as_percent_of_their_mean_size": 5.0}, "CCSD(T) against ωB97M-V": {"on_each_member's_sign": {"agree": 5, "disagree": 0}, "on_each_pair's_order": {"agree": 9, "disagree": 0, "too_close_to_tell": 1}, "mean_difference": -0.052, "mean_absolute_difference_as_percent_of_the_mean_size": 1.5, "mean_absolute_difference_in_changes_between_members_as_percent_of_their_mean_size": 10.4}}}]}